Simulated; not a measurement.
{"series": "Binding of NO₃⁻, to give Ag(I) with n × nitrate, at a net charge of +1 − n", "what_changes": "the number of ligands, n", "about": "These values are gathered from the members' own records, and the series may have further members that aren't given here. A pair of members is compared in the methods that have both. The methods disagree on it if two put it in opposite orders, each by more than any stated margin, and it's otherwise too close to tell if one is within that margin. Signs are counted likewise. A percentage is null where the mean size is within the margin. Agreement between methods doesn't show that they're right.", "quantities": [{"quantity": "log₁₀ K of binding, with 12 outer waters", "methods_and_checks": ["Single points in def2-TZVPD and SMD water, with any CCSD(T) in a local approximation (DLPNO) and near its basis limit, on B3LYP-D4's structures and vibrations of the lowest forms that a learned potential proposed, at 25 °C. Any CCSD(T) has ωB97M-V's outer waters. All methods share their arrangements, which scatter by about 6 kJ/mol a solute, so small differences between members may be chance. Against 553 binding constants that were measured, or follow from measured constants, ωB97M-V's values with 12 outer waters were 2.5 powers of ten off on average (50% of their mean size), with a mean error of +1.8. The other methods' average misses were: PBE0-D3(BJ) 3.3, r²SCAN-D4 2.9, CCSD(T) 2.5 (on 131). Between like-charged cases that differ only in the ion or the ligand, the 2741 changes were off by 67% of their measured mean size, and 92% of the 1754 of a power of ten or more had the right sign. Within one oxidation state, the 2708 changes were off by 67% of their measured mean size, and 92% of the 1736 of a power of ten or more had the right sign. The check of ωB97M-V, whose marks were 2 powers of ten, 50% and 85%, was missed."], "members": [{"member": "n = 1", "note": "[Ag(H₂O)₄]⁺ + NO₃⁻ ⇌ [Ag(NO₃)(H₂O)₃] + H₂O. Its record lists a doubt.", "ωB97M-V": -0.8, "PBE0-D3(BJ)": -0.2, "r²SCAN-D4": -0.6}, {"member": "n = 2", "note": "[Ag(NO₃)(H₂O)₃] + NO₃⁻ ⇌ [Ag(NO₃)₂(H₂O)₂]⁻ + H₂O.", "ωB97M-V": -1.6, "PBE0-D3(BJ)": -1.8, "r²SCAN-D4": -1.8, "CCSD(T)": -1.2}], "agreement": {"margin": 0.5, "all methods": {"on_each_member's_sign": {"agree": 1, "disagree": 0, "too_close_to_tell": 1}, "on_each_pair's_order": {"agree": 1, "disagree": 0}}, "PBE0-D3(BJ) against ωB97M-V": {"on_each_member's_sign": {"agree": 1, "disagree": 0, "too_close_to_tell": 1}, "on_each_pair's_order": {"agree": 1, "disagree": 0}, "mean_difference": 0.2, "mean_absolute_difference_as_percent_of_the_mean_size": 33.3, "mean_absolute_difference_in_changes_between_members_as_percent_of_their_mean_size": 100.0}, "r²SCAN-D4 against ωB97M-V": {"on_each_member's_sign": {"agree": 2, "disagree": 0}, "on_each_pair's_order": {"agree": 1, "disagree": 0}, "mean_difference": 0.0, "mean_absolute_difference_as_percent_of_the_mean_size": 16.7, "mean_absolute_difference_in_changes_between_members_as_percent_of_their_mean_size": 50.0}}}, {"quantity": "log₁₀ K of binding, with no outer waters", "methods_and_checks": ["Single points in def2-TZVPD and SMD water, with any CCSD(T) in a local approximation (DLPNO) and near its basis limit, on B3LYP-D4's structures and vibrations of the lowest forms that a learned potential proposed, at 25 °C. Each species' form was chosen by ωB97M-V, allowing for outer waters, and so needn't be its lowest without them, or in another method. Against 553 binding constants that were measured, or follow from measured constants, ωB97M-V's values with no outer waters were 9.3 powers of ten off on average (185% of their mean size), with a mean error of +9.3. The other methods' average misses were: PBE0-D3(BJ) 10.0, r²SCAN-D4 10.1, LC-ωPBE-D3(BJ) 10.4, CCSD(T) 9.1 (on 188). Between like-charged cases that differ only in the ion or the ligand, the 2741 changes were off by 121% of their measured mean size, and 93% of the 1754 of a power of ten or more had the right sign. Within one oxidation state, the 2708 changes were off by 120% of their measured mean size, and 93% of the 1736 of a power of ten or more had the right sign. The check of ωB97M-V, whose marks were 2 powers of ten, 50% and 85%, was missed."], "members": [{"member": "n = 1", "note": "[Ag(H₂O)₅]⁺ + NO₃⁻ ⇌ [Ag(NO₃)(H₂O)₃] + 2 H₂O. Its record lists a doubt.", "ωB97M-V": 1.4, "PBE0-D3(BJ)": 1.7, "r²SCAN-D4": 1.5, "LC-ωPBE-D3(BJ)": 1.7, "CCSD(T)": 2.4}, {"member": "n = 2", "note": "[Ag(NO₃)(H₂O)₃] + NO₃⁻ ⇌ [Ag(NO₃)₂(H₂O)₂]⁻ + H₂O.", "ωB97M-V": -1.1, "PBE0-D3(BJ)": -0.7, "r²SCAN-D4": -0.1, "LC-ωPBE-D3(BJ)": -1.3, "CCSD(T)": -0.7}], "agreement": {"margin": 0.5, "all methods": {"on_each_member's_sign": {"agree": 1, "disagree": 0, "too_close_to_tell": 1}, "on_each_pair's_order": {"agree": 1, "disagree": 0}}, "PBE0-D3(BJ) against ωB97M-V": {"on_each_member's_sign": {"agree": 2, "disagree": 0}, "on_each_pair's_order": {"agree": 1, "disagree": 0}, "mean_difference": 0.35, "mean_absolute_difference_as_percent_of_the_mean_size": 28.0, "mean_absolute_difference_in_changes_between_members_as_percent_of_their_mean_size": 4.0}, "r²SCAN-D4 against ωB97M-V": {"on_each_member's_sign": {"agree": 1, "disagree": 0, "too_close_to_tell": 1}, "on_each_pair's_order": {"agree": 1, "disagree": 0}, "mean_difference": 0.55, "mean_absolute_difference_as_percent_of_the_mean_size": 44.0, "mean_absolute_difference_in_changes_between_members_as_percent_of_their_mean_size": 36.0}, "LC-ωPBE-D3(BJ) against ωB97M-V": {"on_each_member's_sign": {"agree": 2, "disagree": 0}, "on_each_pair's_order": {"agree": 1, "disagree": 0}, "mean_difference": 0.05, "mean_absolute_difference_as_percent_of_the_mean_size": 20.0, "mean_absolute_difference_in_changes_between_members_as_percent_of_their_mean_size": 20.0}, "CCSD(T) against ωB97M-V": {"on_each_member's_sign": {"agree": 2, "disagree": 0}, "on_each_pair's_order": {"agree": 1, "disagree": 0}, "mean_difference": 0.7, "mean_absolute_difference_as_percent_of_the_mean_size": 56.0, "mean_absolute_difference_in_changes_between_members_as_percent_of_their_mean_size": 24.0}}}, {"quantity": "the product's shortest bond from the centre to that ligand, in Å", "methods_and_checks": ["B3LYP-D4 in C-PCM water, with no outer waters. Each species' form was chosen by ωB97M-V, allowing for outer waters, and so needn't be its lowest without them, or in another method."], "members": [{"member": "n = 1", "note": "In [Ag(NO₃)(H₂O)₃].", "B3LYP-D4": 2.537}, {"member": "n = 2", "note": "In [Ag(NO₃)₂(H₂O)₂]⁻.", "B3LYP-D4": 2.58}]}]}